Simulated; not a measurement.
{"formula": "LuAu2", "space_group": "I4/mmm", "property": "relaxed structure and ground state", "method": {"name": "BLYP", "program": "dft", "in_general": "The crystal is relaxed with density functional theory in a plane-wave PAW code, using BLYP, a GGA functional, with spin. DFT starts from a learned potential's guess (PET-MAD or PET-OMat) where that lies near the starting structure, and from the starting structure too where the guess goes far. A few collinear magnetic orders are tried wherever a moment survives, and the relaxation keeps the starting symmetry unless such an order lowers it. All this is at 0 K, for perfectly ordered crystals, without zero-point energy, spin–orbit coupling, a Hubbard U or long-range dispersion forces."}, "structure": {"cell": {"a": 3.779, "c": 9.088}, "sites": [["Lu", "2a", 0, 0, 0], ["Au", "4e", 0, 0, 0.3376]], "relaxed_in": "BLYP", "starting_structure": "a calculated one from the Materials Project", "before_relaxation": {"space_group": "I4/mmm", "cell": {"a": 3.645, "c": 8.897}, "sites": [["Lu", "2a", 0, 0, 0], ["Au", "4e", 0, 0, 0.3361]]}}, "values": {"volume_Å3_per_atom": 21.63, "density_g_per_cm3": 14.56, "formation_energy_eV_per_atom": -0.928, "band_gap_eV": 0.0, "magnetic_order": "none"}, "notes_on_the_results": {"notes": ["Relaxed LuAu₂: space group I4/mmm, 3 atoms in the primitive cell, 21.63 Å³ per atom, 14.56 g/cm³", "Neighbours: Lu has 10 Au (8 at 3.05 and 2 at 3.07 Å). Au has 5 Au (1 at 2.95 and 4 at 3.11 Å) and 5 Lu (4 at 3.05 and 1 at 3.07 Å). The shortest Lu–Lu distance is 3.78 Å.", "Formation energy: −0.928 eV per atom, from hcp Lu (space group P6_3/mmc) and fcc Au (space group Fm-3m).", "Magnetism: no moments. No lower state came from starting with parallel spins.", "Band gap (BLYP): none, so it is a metal. The density of states at the Fermi level, averaged over about 0.1 eV, is 0.36 per eV per atom."]}, "run_times": {"this_calculation": ["BLYP single point, 4 runs (3 atoms): from 4 s (147 k-points, spin-polarised) to 5 s (512 k-points, spin-polarised, light settings) on 4 vCPUs, summing to 17 s.", "BLYP relaxation, 2 runs (3 atoms): 9 s (600 k-points, 6 steps) and 14 s (3,888 k-points, 5 steps) on 4 vCPUs.", "BLYP single point with band energies (3 atoms, 864 k-points, bands at 278 k-points): 8 s on 4 vCPUs (Intel Xeon).", "Together these used 3.2 vCPU-minutes."]}}